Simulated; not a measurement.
{"formula": "Mg2NbN3", "space_group": "C2/c", "property": "electric field gradients and quadrupole couplings", "method": {"name": "r²SCAN", "program": "dft", "known_error": "In our tests on 74 crystals, 83 quadrupole couplings of various elements lay typically 10% from the measured ones, and within 25% four times in five, though small ones can be far off."}, "notes": ["The gradients are for atoms at rest. Vzz is the tensor's principal value of largest size. A coupling is the size of eQVzz/h, for the isotope's tabulated quadrupole moment Q (Stone, IAEA, INDC(NDS)-0833, 2021). A site's number counts its element's sites in the structure's order.", "The remaining notes are on the crystal's structure and ground state.", "The gap in r²SCAN is typically 20 to 30% too narrow, by our tests."], "caution": "Some of these results are doubtful; see the notes after them.", "values": {"sites": {"Mg": {"Vzz_1e21_V_per_m2": -0.39, "asymmetry": 0.96, "isotope": "25Mg", "quadrupole_coupling_size_MHz": 1.88, "highest_NQR_line_MHz": 0.5}, "Nb": {"Vzz_1e21_V_per_m2": 0.99, "asymmetry": 0.66, "Vzz_axis": "at 90° to its shortest bond (to N)", "isotope": "93Nb", "quadrupole_coupling_size_MHz": 7.69, "highest_NQR_line_MHz": 1.24}, "N1": {"Vzz_1e21_V_per_m2": -1.09, "asymmetry": 0.74, "isotope": "14N", "quadrupole_coupling_size_MHz": 0.539, "highest_NQR_line_MHz": 0.504}, "N2": {"Vzz_1e21_V_per_m2": 0.3, "asymmetry": 0.47, "isotope": "14N", "quadrupole_coupling_size_MHz": 0.15, "highest_NQR_line_MHz": 0.131}}}, "structure": {"cell": {"a": 9.485, "b": 6.153, "c": 5.7, "beta": 117.83}, "sites": [["Mg", "8f", 0.1649, 0.0806, 0.0772], ["Nb", "4e", 0, 0.4106, 0.25], ["N", "4e", 0, 0.0995, 0.25], ["N", "8f", 0.1563, 0.4303, 0.0736]], "relaxed_in": "r²SCAN", "starting_structure": "a calculated one from the Materials Project"}, "ground_state": {"method": "r²SCAN", "program": "dft", "energy_above_hull_meV_per_atom": 0, "magnetic_order": "none"}, "notes_on_the_results": {"notes": ["By Löwdin's projections, Nb's d orbitals hold 3.53 electrons, and dxy + dx²−y² − (dxz + dyz)/2 − dz² is +0.14, with z along the axis of Vzz. These counts move charge from anions to cations, so they compare only between sites with like neighbours, and to about 0.03 electron. A positive imbalance makes Vzz more positive, but uneven p orbitals, which aren't counted, often outweigh it.", "Where the asymmetry is near 1, Vzz's sign and axis say little."]}, "run_times": {"this_property": ["r²SCAN single point with electric field gradients (12 atoms, 252 k-points): 14 s on 4 vCPUs (AMD EPYC).", "r²SCAN single point (12 atoms, 252 k-points): 17 s on 4 vCPUs (AMD EPYC).", "Together these used 2.1 vCPU-minutes."]}}